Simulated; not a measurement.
{"material": "amorphous Zr₆₇Ni₂₆Al₇", "family": "amorphous metals", "design": {"base": "Zr", "second": "Al", "second_percent": 7, "third": "Ni", "third_percent": 26, "fourth": null, "fourth_percent": 0}, "nominal_atomic_percent": {"Al": 7.0, "Ni": 26.0, "Zr": 67.0}, "method": "The learned potential PET-MAD-S 1.6 cooled 6 melts of about 100 atoms (starting temperature 2100 to 2300 K) at 23 to 25 K/ps, with its pressure corrected to DFT's, to 45% of their starting temperature, and then to 300 K in a few ps. r²SCAN then relaxed each glass's atoms and volume at 0 K. So fast a quench leaves more disorder than a real glass has, and the composition may really crystallise or unmix. VASP then calculated the cells in r²SCAN at one k-point, without spin. A cell counts as relaxed if no force is over 0.15 eV/Å. For the moduli, our DFT code relaxed the atoms of each cell further, to a tolerance of 0.01 eV/Å, in r²SCAN at one k-point, at VASP's volume and with spin treated as in VASP. In the cells that gave moduli, atoms moved by up to 1.03 Å, so some of the moduli are of a slightly different structure from the other values'. Our DFT code then relaxed the atoms again under each of six strains, at ±1%. A cell gives no moduli if an atom then moves by over 0.15 Å. One k-point is coarse for a metal, so a finer mesh could move the moduli either way. The moduli are Voigt's averages, an upper bound. Neighbours are counted within the mean of their solid-angle shells, and their means are over the atoms. The mean bond length averages each kind of bond's median. The formation energy is from the elements' crystals and molecules, whose runs had their own cutoff and k-meshes, with no correction.", "check_against_measurements": {"summary": "Against measurements on amorphous metals, this method's mean error, and its root-mean-square error in a change, were: density 3% high and 9% (31 cases); Young's modulus 9% low and 17% (58 cases, and 2 with no value). Over amorphous materials of all sorts, they were 1% high and 2% for 50 bond lengths, and 1% high and 13% for 53 coordination numbers. No formation energy or thermal conductivity was compared. Magnetisations were compared almost only for alloys rich in Fe, Co and Ni. The spins start parallel, so a dilute alloy can keep a moment here and really be no ferromagnet, as Co₄₅Y₅₅ did, with 0.12 T. Moduli for which DFT relaxed the atoms under strain, as here, weren't compared with measurements. In those that were, a learned potential proposed how the atoms shift, which relaxes them less fully, and so gives stiffer values. So this record's method is probably further below measured moduli, on average, than that comparison shows.", "properties": {"density": {"bar": "missed, with an error in a change of 9%, against a bar of 5.5% and 80% for predicting no change", "least_change_taken_as_resolved": "10%"}, "Young's modulus": {"bar": "unchecked", "least_change_taken_as_resolved": "22%"}}}, "density_g_per_cm3": {"mean": 6.761, "standard_error": 0.016, "cells": 6}, "youngs_modulus_gpa": {"mean": 67.867, "standard_error": 1.681, "cells": 6}, "mean_coordination": {"mean": 12.377, "standard_error": 0.036, "cells": 6}, "mean_bond_length_angstrom": {"mean": 3.022, "standard_error": 0.003, "cells": 6}, "formation_energy_ev_per_atom": {"mean": -0.191, "standard_error": 0.004, "cells": 6}, "reuss_lower_bound_on_youngs_modulus_gpa": 63.975, "neighbours": {"Al": {"Al": {"number": 0.381, "median_distance_angstrom": 2.923}, "Ni": {"number": 2.143, "median_distance_angstrom": 2.56}, "Zr": {"number": 9.024, "median_distance_angstrom": 3.014}}, "Ni": {"Al": {"number": 0.577, "median_distance_angstrom": 2.56}, "Ni": {"number": 1.423, "median_distance_angstrom": 2.65}, "Zr": {"number": 8.109, "median_distance_angstrom": 2.772}}, "Zr": {"Al": {"number": 0.943, "median_distance_angstrom": 3.014}, "Ni": {"number": 3.147, "median_distance_angstrom": 2.772}, "Zr": {"number": 9.254, "median_distance_angstrom": 3.239}}}, "run_times": ["tight r²SCAN relaxation in our DFT code, 6 runs (98 to 102 atoms): 45 to 213 s each on 16 vCPUs (AMD EPYC, Intel Xeon).", "r²SCAN relaxations in our DFT code at a strain of each sign, 36 runs (98 to 102 atoms): 78 to 356 s each on 16 vCPUs (AMD EPYC, Intel Xeon)."]}